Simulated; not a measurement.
{"formula": "C5H8O5Zn", "space_group": "P2_1/c", "property": "band gap under pressure", "method": {"name": "r²SCAN+rVV10, from cells of slightly less and more volume with the shape and atoms relaxed, at 0 K", "program": "dft", "known_error": "In our tests of r²SCAN on nine mostly stiff crystals without moments, the gap's dE/d ln V was on average 1.0 eV from the measured one and its dE/dP 7 meV per GPa, though a soft crystal's error per GPa can be many times that."}, "notes": ["Its molecules, chains or layers are only weakly bound to one another, so the modulus, and any slope per GPa, is rough.", "The remaining notes are on the crystal's structure and ground state.", "The gap in r²SCAN+rVV10 is typically 20 to 30% too narrow, by our tests."], "caution": "Some of these results are doubtful; see the notes after them.", "structure": {"cell": {"a": 8.481, "b": 8.509, "c": 9.413, "beta": 102.13}, "sites": [["Zn", "4e", 0.137, 0.1532, 0.3575], ["H", "4e", 0.166, 0.5667, 0.0636], ["H", "4e", 0.2131, 0.1086, 0.6204], ["H", "4e", 0.2167, 0.659, 0.4071], ["H", "4e", 0.3511, 0.7219, 0.0328], ["H", "4e", 0.4013, 0.5123, 0.8527], ["H", "4e", 0.4209, 0.6036, 0.4674], ["H", "4e", 0.4488, 0.6976, 0.7874], ["H", "4e", 0.4708, 0.026, 0.7734], ["C", "4e", 0.1288, 0.6335, 0.6747], ["C", "4e", 0.2472, 0.1076, 0.0861], ["C", "4e", 0.2782, 0.5663, 0.627], ["C", "4e", 0.3179, 0.6578, 0.5002], ["C", "4e", 0.4225, 0.5751, 0.7575], ["O", "4e", 0.0614, 0.5594, 0.76], ["O", "4e", 0.0796, 0.7318, 0.1249], ["O", "4e", 0.2164, 0.0319, 0.5426], ["O", "4e", 0.2234, 0.203, 0.184], ["O", "4e", 0.2512, 0.1496, 0.9598]], "relaxed_in": "r²SCAN+rVV10", "starting_structure": "a measured one from the Crystallography Open Database"}, "values": {"gap_slope_with_pressure_meV_per_GPa": -31.2, "gap_slope_with_log_volume_eV": 0.72, "least_direct_gap_slope_with_log_volume_eV": null, "hydrostatic_bulk_modulus_GPa": 23.2}, "ground_state": {"method": "r²SCAN+rVV10", "program": "dft", "energy_above_hull_meV_per_atom": 95, "band_gap_eV": 4.71, "magnetic_order": "none"}, "notes_on_the_results": {"notes": ["With 2% less and more volume (steps of 0.02 in ln V), and the shape and atoms relaxed, the pressure changes by +0.52 and −0.41 GPa, which is a bulk modulus of 23.2 GPa. Each 1% of volume changes a by 0.63%, b by 0.09% and c by 0.27%, and the angles too.", "The r²SCAN+rVV10 gap changes by −14 meV when squeezed and by +15 meV when stretched, so dE/d ln V is 0.72 eV and dE/dP is −31.2 meV per GPa.", "The least direct gap changes by −16 meV when squeezed and by +7 meV when stretched. Those make no single slope. The squeezed side alone gives a dE/d ln V of 0.80 eV and the stretched side 0.33, and neither counts as a result.", "A slope of under 1 eV in the volume is within the method's error, so even its sign is unsure."]}, "run_times": {"this_property": ["r²SCAN+rVV10 relaxation in a fixed cell, 9 runs (76 atoms, 60 k-points): from 30 s (2 steps) to 2.1 min (9 steps) on 16 vCPUs, summing to 12 min.", "r²SCAN+rVV10 single point with band energies, 3 runs (76 atoms, 18 k-points): from 16 s (bands at 48 k-points) to 48 s (bands at 43 k-points) on 16 vCPUs, summing to 96 s.", "Together these used 3.7 vCPU-hours."]}}